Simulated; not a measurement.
{"formula": "Mn2As", "space_group": "P4/nmm", "property": "phonon-limited electrical resistivity", "method": {"name": "Harmonic phonons and their coupling to each spin's electrons by linear response in PBEsol, without spin–orbit coupling, and then the Boltzmann equation with the spins held in the ground state's order, whose result our own script scales to the converged plasma energies", "program": "dft", "known_error": "It leaves out magnons and disorder of the spins, and in our tests it gave 0.24 to 0.79 times the measured resistivities of seven magnets that are ordered at 300 K, and Fe's current a polarisation of 21%, against 77% measured in a film (arXiv:2412.20531)."}, "notes": ["The mesh of phonons stands for a supercell 12 Å wide.", "Magnons and disorder of the spins are left out. They add to the resistivity and mix the two spins' currents, the more so the nearer the ordering temperature is, which isn't calculated here.", "A magnet's phonons are interpolated plainly, with no correction from the mesh for the Fermi surface, which can put λ a fifth or more off.", "These numbers are for spins that are held in order, which can itself make directions differ. If the real crystal orders only below 300 K, or not at all, then at 300 K its current isn't polarised, and any disordered moments may scatter more than the phonons do.", "It's in PBEsol since we don't run r²SCAN's linear response on magnets.", "The remaining notes are on the crystal's structure and ground state.", "r²SCAN can give a metal moments that are too large, or that the real one lacks, and can choose the wrong order.", "r²SCAN's large moments on Mn made several metals' volumes over 5% too large in our tests."], "caution": "Some of these results are doubtful; see the notes after them.", "structure": {"origin_choice": 2, "cell": {"a": 3.868, "c": 6.292}, "sites": [["Mn", "2a", 0.75, 0.25, 0], ["Mn", "2c", 0.25, 0.25, 0.328], ["As", "2c", 0.25, 0.25, 0.7322]], "relaxed_in": "r²SCAN", "starting_structure": "a measured one from the Crystallography Open Database"}, "values": {"resistivity_300K_microohm_cm": 170, "resistivity_by_axis_300K_microohm_cm": {"a": 130, "c": 420}, "current_weighted_mean_free_path_300K_nm": 2.2, "size_of_the_currents_spin_polarisation_percent": 0, "carriers_by_spin": {"each": {"plasma_energy_eV": 1.1, "states_at_fermi_level_per_eV_per_atom": 0.24, "electron_phonon_coupling_lambda": 0.36, "transport_electron_phonon_coupling": 0.36}}}, "ground_state": {"method": "r²SCAN", "program": "dft", "energy_above_hull_meV_per_atom": 0, "magnetic_order": "antiferromagnetic", "kind_of_order_is_decided_in_this_method": false}, "notes_on_the_results": {"notes": ["The values aren't for the structure given, but for the one to which it relaxes again in PBEsol, where its volume is 17.4% smaller and its cell's proportions change by 3%. The moments within its atoms' spheres are 40% below the ground state's.", "The resistivity that is given without an axis is the inverse of the conductivity's mean over directions, any mean free path is a mean too, and each plasma energy a root mean square. The mean free path is so short that a real crystal's resistivity would begin to saturate.", "The two spins conduct alike along every direction, so the current isn't polarised.", "Any mean free path isn't scaled to the converged plasma energies, and its convergence wasn't checked. With an eighth of the points on the mesh for the Fermi surface, the resistivity differs by up to 16%. For a spin that carries much of the current, the density of states on the mesh for the Fermi surface is 6% below the converged one, so λ is probably about as much too low. The phonons' own mesh wasn't refined. At q = (0, 0, 0.25), q = (0.5, 0, 0.25) and q = (0.5, 0.5, 0.25) in the reciprocal axes of the cell that is given, where a distortion would double the magnetic cell, the phonons are merely interpolated, so an instability there could be missed.", "In PBEsol the crystal relaxed again to an a axis 7% shorter than the ground state's. So a difference from a value for the structure given may be partly the structure's.", "The remaining notes are on the crystal's structure and ground state.", "Its volume ends 6% larger than in the measured structure from which it began, which is beyond the usual error.", "The magnetic order is undecided, since the lowest states are too close to rank with confidence."]}, "run_times": {"this_property": ["PBEsol single point, 2 runs (12 atoms, spin-polarised): 8 s (50 k-points) and 26 s (588 k-points) on 4 vCPUs (AMD EPYC).", "PBEsol relaxation, 2 runs (12 atoms, spin-polarised): 12 s (196 k-points, 7 steps) and 12 s (256 k-points, 6 steps) on 16 vCPUs (AMD EPYC).", "PBEsol DFPT electron–phonon coupling with its ground state and Boltzmann resistivity (12 atoms, 432 k-points, 16-point q-mesh, 8,192-point fine k- and q-mesh, spin-polarised): 76 min on 60 vCPUs (Intel Xeon).", "Together these used 76 vCPU-hours."]}}